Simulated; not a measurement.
{"material": "amorphous Al₀.₉Ge₀.₁O₁.₅₅ on GaN", "family": "amorphous insulators on GaN and silicon carbide", "design": {"channel": "GaN", "host": "Al", "guest": "Ge", "share": 0.1, "nitrogen": 0}, "what": "one periodic stack of amorphous Al₀.₉Ge₀.₁O₁.₅₅ and GaN(0001), with two interfaces", "formula": "Al46Ga120Ge5H18N120O88", "method": "Quenched from the melt with the learned potential PET-MAD, and partly relaxed in r²SCAN with the channel's inner planes held. The barriers use this stack's line-up, HSE06 edges for the channel, and dielectric-dependent PBE0 edges for the vibrating glass. The channel is two mirrored halves, whose backs are capped with hydrogen and face each other across a gap.", "check_against_measurements": {"summary": "Barriers for holes were compared with 18 photoemission values from three groups, mostly of simple oxides on GaN. A change of insulator within one group's values was 0.63 eV off, against 1.03 eV for predicting no change, but among the metal oxides alone it was hardly better than predicting no change. Barriers for electrons failed the same check (1.6 eV off, no better than no change), and oxynitrides, the interface's own dipole and the other properties are unchecked.", "properties": {"barrier for holes": {"bar": "missed, with an error in a change of 0.63 eV, where 0.5 was allowed and predicting no change gives 1.03", "least_change_taken_as_resolved": "0.65 eV"}}, "failed": {"barrier for electrons": "an error in a change of 1.63 eV, against a bar of 0.50 and 1.60 for predicting no change"}}, "known_limit": "Against 12 measured cases on GaN and SiC, ten of this method's conduction edges were within about 0.8 eV, as often high as low. MgO's was about 3 eV too low, and that of an oxide of Al and Ti 1.5 eV too high. So a change in the barrier for electrons between insulators was no better than predicting none.", "caveats": ["By our own rule, a cell is partly crystallised if its cations' strongest Bragg peak is over half a perfect crystal's. Glassy ones have 0.15 to 0.4 of it, and some lie between.", "The hybrid's gaps of these glasses can miss those of real films by about 2 eV either way. Silica's is 9.9 eV against a measured 8.9 (Afanas'ev and Stesmans, 2000), and MgO's barriers on GaN are 2.3 eV for holes and 0.1 for electrons, against a measured 1.2 and 2.8 (Supardan and colleagues, 2019)."], "against_photoemission": "This very pair wasn't compared. In the check's Al₂O₃ on GaN, the insulator's conduction edge over the channel's valence edge is 0.13 eV above the median of 3 series of measurements (whose values span 0.8 eV), and the barrier for holes is within 0.1 eV of the median of 2 series of measurements (whose values span 0.8 eV). This design may miss by another amount.", "quench_ps": 13.8, "partly_crystallised": false, "strongest_bragg_peak_of_the_cations": 0.27, "barriers_ev": {"electrons": 2.894, "holes": 0.962}, "r2scan_gap_at_one_k_point_ev": 1.42, "largest_force_left_ev_angstrom": 0.111, "structure_from_learned_potential": {"lattice_angstrom": [[9.567, 5.524, 0.0], [-9.567, 5.524, 0.0], [0.0, 0.0, 47.581]], "sites_fractional": [["Ga", 0.9991, 0.5029, 0.5863], ["Ga", 0.1648, 0.8336, 0.5885], ["Ga", 0.0007, 0.9993, 0.5868], ["Ga", 0.1671, 0.3345, 0.5882], ["Ga", 0.3341, 0.6722, 0.5898], ["Ga", 0.3358, 0.168, 0.5924], ["Ga", 0.4954, 0.5023, 0.5901], ["Ga", 0.6661, 0.8309, 0.5888], ["Ga", 0.5102, 0.0071, 0.5904], ["Ga", 0.6728, 0.3368, 0.589], ["Ga", 0.8352, 0.6718, 0.5895], ["Ga", 0.8325, 0.1613, 0.5885], ["N", 0.1696, 0.6709, 0.575], ["N", 0.3384, 0.0033, 0.5785], ["N", 0.1713, 0.168, 0.5759], ["N", 0.33, 0.5034, 0.5758], ["N", 0.5016, 0.8379, 0.576], ["N", 0.5014, 0.3353, 0.578], ["N", 0.6641, 0.6635, 0.5763], ["N", 0.8326, 0.9959, 0.5747], ["N", 0.6715, 0.1704, 0.5752], ["N", 0.8329, 0.5054, 0.5752], ["N", 0.0017, 0.8345, 0.5748], ["N", 0.9984, 0.3319, 0.5764], ["Ga", 0.1681, 0.6678, 0.5345], ["Ga", 0.3347, 0.0012, 0.5359], ["Ga", 0.1682, 0.1669, 0.5349], ["Ga", 0.3331, 0.501, 0.5349], ["Ga", 0.5, 0.8342, 0.5352], ["Ga", 0.4999, 0.3335, 0.5359], ["Ga", 0.6663, 0.666, 0.5352], ["Ga", 0.8328, 0.9991, 0.5343], ["Ga", 0.6671, 0.1669, 0.5346], ["Ga", 0.8327, 0.5009, 0.5346], ["Ga", 0.0, 0.8329, 0.5343], ["Ga", 0.9997, 0.3326, 0.5348], ["N", 0.0, 0.5, 0.5216], ["N", 0.1667, 0.8333, 0.5216], ["N", 0.0, 0.0, 0.5216], ["N", 0.1667, 0.3333, 0.5216], ["N", 0.3333, 0.6667, 0.5216], ["N", 0.3333, 0.1667, 0.5216], ["N", 0.5, 0.5, 0.5216], ["N", 0.6667, 0.8333, 0.5216], ["N", 0.5, 0.0, 0.5216], ["N", 0.6667, 0.3333, 0.5216], ["N", 0.8333, 0.6667, 0.5216], ["N", 0.8333, 0.1667, 0.5216], ["Ga", 0.0, 0.5, 0.4805], ["Ga", 0.1667, 0.8333, 0.4805], ["Ga", 0.0, 0.0, 0.4805], ["Ga", 0.1667, 0.3333, 0.4805], ["Ga", 0.3333, 0.6667, 0.4805], ["Ga", 0.3333, 0.1667, 0.4805], ["Ga", 0.5, 0.5, 0.4805], ["Ga", 0.6667, 0.8333, 0.4805], ["Ga", 0.5, 0.0, 0.4805], ["Ga", 0.6667, 0.3333, 0.4805], ["Ga", 0.8333, 0.6667, 0.4805], ["Ga", 0.8333, 0.1667, 0.4805], ["N", 0.1667, 0.6667, 0.4671], ["N", 0.3333, 1.0, 0.4671], ["N", 0.1667, 0.1667, 0.4671], ["N", 0.3333, 0.5, 0.4671], ["N", 0.5, 0.8333, 0.4671], ["N", 0.5, 0.3333, 0.4671], ["N", 0.6667, 0.6667, 0.4671], ["N", 0.8333, 1.0, 0.4671], ["N", 0.6667, 0.1667, 0.4671], ["N", 0.8333, 0.5, 0.4671], ["N", 0.0, 0.8333, 0.4671], ["N", 1.0, 0.3333, 0.4671], ["Ga", 0.1667, 0.6667, 0.4259], ["Ga", 0.3333, 1.0, 0.4259], ["Ga", 0.1667, 0.1667, 0.4259], ["Ga", 0.3333, 0.5, 0.4259], ["Ga", 0.5, 0.8333, 0.4259], ["Ga", 0.5, 0.3333, 0.4259], ["Ga", 0.6667, 0.6667, 0.4259], ["Ga", 0.8333, 1.0, 0.4259], ["Ga", 0.6667, 0.1667, 0.4259], ["Ga", 0.8333, 0.5, 0.4259], ["Ga", 0.0, 0.8333, 0.4259], ["Ga", 1.0, 0.3333, 0.4259], ["N", 0.0, 0.5, 0.4125], ["N", 0.1667, 0.8333, 0.4125], ["N", 0.0, 0.0, 0.4125], ["N", 0.1667, 0.3333, 0.4125], ["N", 0.3333, 0.6667, 0.4125], ["N", 0.3333, 0.1667, 0.4125], ["N", 0.5, 0.5, 0.4125], ["N", 0.6667, 0.8333, 0.4125], ["N", 0.5, 0.0, 0.4125], ["N", 0.6667, 0.3333, 0.4125], ["N", 0.8333, 0.6667, 0.4125], ["N", 0.8333, 0.1667, 0.4125], ["Ga", 0.0, 0.5, 0.3713], ["Ga", 0.1667, 0.8333, 0.3713], ["Ga", 0.0, 0.0, 0.3713], ["Ga", 0.1667, 0.3333, 0.3713], ["Ga", 0.3333, 0.6667, 0.3713], ["Ga", 0.3333, 0.1667, 0.3713], ["Ga", 0.5, 0.5, 0.3713], ["Ga", 0.6667, 0.8333, 0.3713], ["Ga", 0.5, 0.0, 0.3713], ["Ga", 0.6667, 0.3333, 0.3713], ["Ga", 0.8333, 0.6667, 0.3713], ["Ga", 0.8333, 0.1667, 0.3713], ["N", 0.1667, 0.6667, 0.3579], ["N", 0.3333, 1.0, 0.3579], ["N", 0.1667, 0.1667, 0.3579], ["N", 0.3333, 0.5, 0.3579], ["N", 0.5, 0.8333, 0.3579], ["N", 0.5, 0.3333, 0.3579], ["N", 0.6667, 0.6667, 0.3579], ["N", 0.8333, 1.0, 0.3579], ["N", 0.6667, 0.1667, 0.3579], ["N", 0.8333, 0.5, 0.3579], ["N", 0.0, 0.8333, 0.3579], ["N", 1.0, 0.3333, 0.3579], ["H", 0.3333, 1.0, 0.3365], ["H", 0.1667, 0.1667, 0.3365], ["H", 0.3333, 0.5, 0.3365], ["H", 0.5, 0.8333, 0.3365], ["H", 0.6667, 0.6667, 0.3365], ["H", 0.6667, 0.1667, 0.3365], ["H", 0.8333, 0.5, 0.3365], ["H", 0.0, 0.8333, 0.3365], ["H", 1.0, 0.3333, 0.3365], ["Ga", 0.997, 0.5014, 0.0018], ["Ga", 0.1698, 0.8407, 0.0022], ["Ga", 0.9948, 0.0011, 0.9994], ["Ga", 0.1669, 0.3402, 0.9996], ["Ga", 0.327, 0.6693, 0.0016], ["Ga", 0.3356, 0.1694, 0.0003], ["Ga", 0.5025, 0.5084, 0.9986], ["Ga", 0.6598, 0.8341, 0.9958], ["Ga", 0.5002, 0.0026, 0.0015], ["Ga", 0.6691, 0.3393, 0.0015], ["Ga", 0.8404, 0.6716, 0.002], ["Ga", 0.8352, 0.1692, 0.9983], ["N", 0.1614, 0.6699, 0.0144], ["N", 0.3355, 0.0056, 0.0149], ["N", 0.166, 0.1702, 0.0114], ["N", 0.3363, 0.5048, 0.0129], ["N", 0.4987, 0.8336, 0.0136], ["N", 0.5, 0.3407, 0.013], ["N", 0.6698, 0.6727, 0.0111], ["N", 0.8256, 0.9975, 0.012], ["N", 0.6683, 0.171, 0.0127], ["N", 0.8327, 0.5031, 0.0152], ["N", 0.0026, 0.8401, 0.0148], ["N", 0.0005, 0.3357, 0.0143], ["Ga", 0.1658, 0.6669, 0.0552], ["Ga", 0.3339, 0.0009, 0.0553], ["Ga", 0.1663, 0.167, 0.0538], ["Ga", 0.3339, 0.5002, 0.0544], ["Ga", 0.5009, 0.8334, 0.0544], ["Ga", 0.5, 0.3347, 0.0544], ["Ga", 0.6668, 0.6681, 0.0537], ["Ga", 0.8314, 0.9991, 0.0535], ["Ga", 0.6677, 0.1673, 0.0543], ["Ga", 0.8335, 0.5003, 0.0555], ["Ga", 0.0006, 0.8346, 0.0552], ["Ga", 0.9998, 0.333, 0.0547], ["N", 0.0, 0.5, 0.068], ["N", 0.1667, 0.8333, 0.068], ["N", 0.0, 0.0, 0.068], ["N", 0.1667, 0.3333, 0.068], ["N", 0.3333, 0.6667, 0.068], ["N", 0.3333, 0.1667, 0.068], ["N", 0.5, 0.5, 0.068], ["N", 0.6667, 0.8333, 0.068], ["N", 0.5, 0.0, 0.068], ["N", 0.6667, 0.3333, 0.068], ["N", 0.8333, 0.6667, 0.068], ["N", 0.8333, 0.1667, 0.068], ["Ga", 0.0, 0.5, 0.1092], ["Ga", 0.1667, 0.8333, 0.1092], ["Ga", 0.0, 0.0, 0.1092], ["Ga", 0.1667, 0.3333, 0.1092], ["Ga", 0.3333, 0.6667, 0.1092], ["Ga", 0.3333, 0.1667, 0.1092], ["Ga", 0.5, 0.5, 0.1092], ["Ga", 0.6667, 0.8333, 0.1092], ["Ga", 0.5, 0.0, 0.1092], ["Ga", 0.6667, 0.3333, 0.1092], ["Ga", 0.8333, 0.6667, 0.1092], ["Ga", 0.8333, 0.1667, 0.1092], ["N", 0.1667, 0.6667, 0.1226], ["N", 0.3333, 1.0, 0.1226], ["N", 0.1667, 0.1667, 0.1226], ["N", 0.3333, 0.5, 0.1226], ["N", 0.5, 0.8333, 0.1226], ["N", 0.5, 0.3333, 0.1226], ["N", 0.6667, 0.6667, 0.1226], ["N", 0.8333, 1.0, 0.1226], ["N", 0.6667, 0.1667, 0.1226], ["N", 0.8333, 0.5, 0.1226], ["N", 0.0, 0.8333, 0.1226], ["N", 1.0, 0.3333, 0.1226], ["Ga", 0.1667, 0.6667, 0.1638], ["Ga", 0.3333, 1.0, 0.1638], ["Ga", 0.1667, 0.1667, 0.1638], ["Ga", 0.3333, 0.5, 0.1638], ["Ga", 0.5, 0.8333, 0.1638], ["Ga", 0.5, 0.3333, 0.1638], ["Ga", 0.6667, 0.6667, 0.1638], ["Ga", 0.8333, 1.0, 0.1638], ["Ga", 0.6667, 0.1667, 0.1638], ["Ga", 0.8333, 0.5, 0.1638], ["Ga", 0.0, 0.8333, 0.1638], ["Ga", 1.0, 0.3333, 0.1638], ["N", 0.0, 0.5, 0.1772], ["N", 0.1667, 0.8333, 0.1772], ["N", 0.0, 0.0, 0.1772], ["N", 0.1667, 0.3333, 0.1772], ["N", 0.3333, 0.6667, 0.1772], ["N", 0.3333, 0.1667, 0.1772], ["N", 0.5, 0.5, 0.1772], ["N", 0.6667, 0.8333, 0.1772], ["N", 0.5, 0.0, 0.1772], ["N", 0.6667, 0.3333, 0.1772], ["N", 0.8333, 0.6667, 0.1772], ["N", 0.8333, 0.1667, 0.1772], ["Ga", 0.0, 0.5, 0.2183], ["Ga", 0.1667, 0.8333, 0.2183], ["Ga", 0.0, 0.0, 0.2183], ["Ga", 0.1667, 0.3333, 0.2183], ["Ga", 0.3333, 0.6667, 0.2183], ["Ga", 0.3333, 0.1667, 0.2183], ["Ga", 0.5, 0.5, 0.2183], ["Ga", 0.6667, 0.8333, 0.2183], ["Ga", 0.5, 0.0, 0.2183], ["Ga", 0.6667, 0.3333, 0.2183], ["Ga", 0.8333, 0.6667, 0.2183], ["Ga", 0.8333, 0.1667, 0.2183], ["N", 0.1667, 0.6667, 0.2318], ["N", 0.3333, 1.0, 0.2318], ["N", 0.1667, 0.1667, 0.2318], ["N", 0.3333, 0.5, 0.2318], ["N", 0.5, 0.8333, 0.2318], ["N", 0.5, 0.3333, 0.2318], ["N", 0.6667, 0.6667, 0.2318], ["N", 0.8333, 1.0, 0.2318], ["N", 0.6667, 0.1667, 0.2318], ["N", 0.8333, 0.5, 0.2318], ["N", 0.0, 0.8333, 0.2318], ["N", 1.0, 0.3333, 0.2318], ["H", 0.3333, 1.0, 0.2532], ["H", 0.1667, 0.1667, 0.2532], ["H", 0.3333, 0.5, 0.2532], ["H", 0.5, 0.8333, 0.2532], ["H", 0.6667, 0.6667, 0.2532], ["H", 0.6667, 0.1667, 0.2532], ["H", 0.8333, 0.5, 0.2532], ["H", 0.0, 0.8333, 0.2532], ["H", 1.0, 0.3333, 0.2532], ["O", 0.0504, 0.6246, 0.8835], ["Al", 0.6568, 0.1076, 0.7355], ["O", 0.1324, 0.6261, 0.8246], ["O", 0.5776, 0.709, 0.8439], ["O", 0.526, 0.3274, 0.9132], ["O", 0.3468, 0.9062, 0.6677], ["O", 0.9407, 0.3552, 0.8618], ["Al", 0.3476, 0.0745, 0.6655], ["O", 0.0771, 0.8563, 0.7231], ["O", 0.2905, 0.7334, 0.7155], ["Al", 0.3524, 0.2273, 0.8956], ["Al", 0.5148, 0.3182, 0.8477], ["Al", 0.5147, 0.3469, 0.9488], ["O", 0.2791, 0.9149, 0.7616], ["O", 0.7447, 0.9338, 0.8183], ["O", 0.8403, 0.1185, 0.6267], ["Al", 0.2368, 0.7566, 0.6463], ["O", 0.8971, 0.675, 0.9643], ["O", 0.7055, 0.1557, 0.8305], ["O", 0.32, 0.6083, 0.8675], ["Al", 0.8885, 0.543, 0.7498], ["Al", 0.5183, 0.2506, 0.7069], ["Al", 0.6405, 0.5313, 0.7373], ["Al", 0.1678, 0.0225, 0.7084], ["O", 0.6427, 0.8188, 0.6269], ["O", 0.8421, 0.1951, 0.7253], ["O", 0.8267, 0.3659, 0.9159], ["Al", 0.4865, 0.6782, 0.6509], ["O", 0.5058, 0.5761, 0.7897], ["Al", 0.6522, 0.7335, 0.8097], ["O", 0.83, 0.5519, 0.6725], ["O", 0.4085, 0.7449, 0.768], ["O", 0.5384, 0.2108, 0.6701], ["O", 0.1515, 0.8363, 0.6281], ["O", 0.5539, 0.8442, 0.6707], ["O", 0.291, 0.376, 0.8304], ["Al", 0.672, 0.6329, 0.8599], ["Al", 0.7914, 0.9971, 0.7834], ["Al", 0.2074, 0.6846, 0.857], ["O", 0.5098, 0.5048, 0.9565], ["Al", 0.6671, 0.9709, 0.6462], ["Al", 0.0303, 0.8818, 0.6465], ["Al", 0.3325, 0.4428, 0.8634], ["O", 0.2961, 0.6737, 0.9637], ["O", 0.3862, 0.1796, 0.9622], ["O", 0.5364, 0.4146, 0.7103], ["Ge", 0.3962, 0.9936, 0.8876], ["Al", 0.4688, 0.5255, 0.6958], ["O", 0.867, 0.1811, 0.9611], ["Al", 0.4335, 0.8496, 0.6933], ["Al", 0.8918, 0.2515, 0.7613], ["O", 0.8075, 0.5799, 0.9157], ["Al", 0.5611, 0.6546, 0.9316], ["O", 0.728, 0.6334, 0.8202], ["O", 0.4694, 0.9731, 0.9638], ["O", 0.113, 0.6318, 0.6709], ["O", 0.1581, 0.2994, 0.6275], ["O", 0.0921, 0.3914, 0.7049], ["Al", 0.6977, 0.483, 0.8026], ["Al", 0.4402, 0.8154, 0.9442], ["Al", 0.0031, 0.15, 0.64], ["O", 0.564, 0.9097, 0.87], ["O", 0.1352, 0.1517, 0.7241], ["O", 0.2796, 0.2987, 0.7726], ["O", 0.5346, 0.6112, 0.7307], ["O", 0.3942, 0.166, 0.8648], ["Al", 0.1246, 0.1508, 0.7646], ["O", 0.5156, 0.465, 0.8632], ["Al", 0.104, 0.8571, 0.7623], ["O", 0.5241, 0.3519, 0.8115], ["O", 0.1636, 0.382, 0.9618], ["O", 0.0289, 0.5483, 0.6232], ["Al", 0.7701, 0.6638, 0.6597], ["O", 0.7089, 0.4789, 0.7658], ["Al", 0.8368, 0.4972, 0.9444], ["O", 0.0043, 0.1715, 0.6762], ["O", 0.3662, 0.5953, 0.6808], ["Al", 0.6571, 0.2927, 0.8981], ["Al", 0.9782, 0.4415, 0.8924], ["Al", 0.6711, 0.9989, 0.8425], ["O", 0.6167, 0.6893, 0.8962], ["O", 0.5148, 0.9509, 0.724], ["O", 0.7182, 0.0996, 0.7696], ["O", 0.8748, 0.3442, 0.6665], ["O", 0.1812, 0.8881, 0.9632], ["O", 0.6044, 0.6222, 0.6696], ["Al", 0.0055, 0.5592, 0.7999], ["Al", 0.8992, 0.2386, 0.6911], ["O", 0.4451, 0.5009, 0.6277], ["Al", 0.3625, 0.8383, 0.7473], ["O", 0.8341, 0.4533, 0.815], ["O", 0.3146, 0.3415, 0.6797], ["O", 0.296, 0.8666, 0.8632], ["O", 0.1614, 0.0086, 0.6702], ["Al", 0.2474, 0.5322, 0.9387], ["O", 0.0923, 0.443, 0.9183], ["O", 0.2796, 0.3332, 0.8934], ["O", 0.9706, 0.9629, 0.9616], ["O", 0.5676, 0.1128, 0.8982], ["O", 0.9993, 0.5781, 0.7188], ["O", 0.6341, 0.2466, 0.7293], ["O", 0.6955, 0.8166, 0.7732], ["O", 0.7223, 0.1075, 0.6736], ["O", 0.3035, 0.0628, 0.9119], ["O", 0.9645, 0.1521, 0.7743], ["Al", 0.3243, 0.3372, 0.6428], ["O", 0.7279, 0.3486, 0.6262], ["O", 0.6807, 0.3532, 0.8627], ["O", 0.0644, 0.9799, 0.7733], ["O", 0.9996, 0.678, 0.7746], ["O", 0.3461, 0.1902, 0.6324], ["O", 0.8579, 0.7162, 0.6271], ["O", 0.8123, 0.6334, 0.7271], ["O", 0.5959, 0.7955, 0.9571], ["Al", 0.5214, 0.6889, 0.7619], ["Ge", 0.9363, 0.6939, 0.8925], ["Al", 0.384, 0.3963, 0.8002], ["O", 0.965, 0.4742, 0.9633], ["Al", 0.1559, 0.2758, 0.6984], ["Al", 0.1481, 0.574, 0.7045], ["Al", 0.3451, 0.0051, 0.9439], ["O", 0.0085, 0.0047, 0.6262], ["O", 0.5738, 0.0502, 0.6287], ["Al", 0.7998, 0.3249, 0.8415], ["Al", 0.5032, 0.7338, 0.8749], ["O", 0.4041, 0.6526, 0.9217], ["O", 0.3444, 0.7029, 0.6286], ["Ge", 0.6783, 0.2152, 0.6514], ["Ge", 0.0129, 0.8434, 0.9488], ["O", 0.6778, 0.3858, 0.9631], ["O", 0.3501, 0.1076, 0.7041], ["O", 0.854, 0.719, 0.8654], ["O", 0.3621, 0.8785, 0.9195], ["Al", 0.9888, 0.3381, 0.9479], ["O", 0.034, 0.8453, 0.913], ["Al", 0.9511, 0.7057, 0.7042], ["O", 0.9191, 0.8033, 0.6766], ["O", 0.9459, 0.4269, 0.7686], ["Ge", 0.9431, 0.5138, 0.6546]]}, "structure_after_r2scan": {"lattice_angstrom": [[9.567, 5.524, 0.0], [-9.567, 5.524, 0.0], [0.0, 0.0, 47.581]], "sites_fractional": [["Ga", 0.9991, 0.5011, 0.5874], ["Ga", 0.1672, 0.8323, 0.5899], ["Ga", 0.0024, 0.9972, 0.5877], ["Ga", 0.166, 0.3325, 0.5885], ["Ga", 0.3349, 0.669, 0.5901], ["Ga", 0.3359, 0.1707, 0.5917], ["Ga", 0.4956, 0.5004, 0.5903], ["Ga", 0.6668, 0.8296, 0.5884], ["Ga", 0.5086, 0.0046, 0.5909], ["Ga", 0.6712, 0.334, 0.5902], ["Ga", 0.8355, 0.6699, 0.5898], ["Ga", 0.8329, 0.1592, 0.5889], ["N", 0.1696, 0.6689, 0.5757], ["N", 0.3379, 0.0024, 0.5786], ["N", 0.1687, 0.1666, 0.5756], ["N", 0.33, 0.5008, 0.5758], ["N", 0.5013, 0.8362, 0.5761], ["N", 0.5043, 0.3365, 0.5772], ["N", 0.6648, 0.6621, 0.5763], ["N", 0.8345, 0.9946, 0.5749], ["N", 0.6714, 0.1684, 0.5758], ["N", 0.8329, 0.5025, 0.5759], ["N", 0.0037, 0.8329, 0.5754], ["N", 0.9978, 0.3309, 0.5765], ["Ga", 0.168, 0.6677, 0.535], ["Ga", 0.3344, 0.0008, 0.5362], ["Ga", 0.1675, 0.1667, 0.535], ["Ga", 0.333, 0.5005, 0.535], ["Ga", 0.4999, 0.8341, 0.5353], ["Ga", 0.5007, 0.334, 0.5359], ["Ga", 0.6662, 0.6656, 0.5353], ["Ga", 0.8334, 0.9991, 0.5345], ["Ga", 0.6671, 0.1669, 0.5351], ["Ga", 0.8325, 0.5004, 0.5351], ["Ga", 0.0005, 0.8331, 0.5348], ["Ga", 0.9997, 0.3327, 0.5351], ["N", 0.0, 0.5, 0.5216], ["N", 0.1667, 0.8333, 0.5216], ["N", 0.0, 0.0, 0.5216], ["N", 0.1667, 0.3333, 0.5216], ["N", 0.3333, 0.6667, 0.5216], ["N", 0.3333, 0.1667, 0.5216], ["N", 0.5, 0.5, 0.5216], ["N", 0.6667, 0.8333, 0.5216], ["N", 0.5, 0.0, 0.5216], ["N", 0.6667, 0.3333, 0.5216], ["N", 0.8333, 0.6667, 0.5216], ["N", 0.8333, 0.1667, 0.5216], ["Ga", 0.0, 0.5, 0.4805], ["Ga", 0.1667, 0.8333, 0.4805], ["Ga", 0.0, 0.0, 0.4805], ["Ga", 0.1667, 0.3333, 0.4805], ["Ga", 0.3333, 0.6667, 0.4805], ["Ga", 0.3333, 0.1667, 0.4805], ["Ga", 0.5, 0.5, 0.4805], ["Ga", 0.6667, 0.8333, 0.4805], ["Ga", 0.5, 0.0, 0.4805], ["Ga", 0.6667, 0.3333, 0.4805], ["Ga", 0.8333, 0.6667, 0.4805], ["Ga", 0.8333, 0.1667, 0.4805], ["N", 0.1667, 0.6667, 0.4671], ["N", 0.3333, 1.0, 0.4671], ["N", 0.1667, 0.1667, 0.4671], ["N", 0.3333, 0.5, 0.4671], ["N", 0.5, 0.8333, 0.4671], ["N", 0.5, 0.3333, 0.4671], ["N", 0.6667, 0.6667, 0.4671], ["N", 0.8333, 1.0, 0.4671], ["N", 0.6667, 0.1667, 0.4671], ["N", 0.8333, 0.5, 0.4671], ["N", 0.0, 0.8333, 0.4671], ["N", 1.0, 0.3333, 0.4671], ["Ga", 0.1667, 0.6667, 0.4259], ["Ga", 0.3333, 1.0, 0.4259], ["Ga", 0.1667, 0.1667, 0.4259], ["Ga", 0.3333, 0.5, 0.4259], ["Ga", 0.5, 0.8333, 0.4259], ["Ga", 0.5, 0.3333, 0.4259], ["Ga", 0.6667, 0.6667, 0.4259], ["Ga", 0.8333, 1.0, 0.4259], ["Ga", 0.6667, 0.1667, 0.4259], ["Ga", 0.8333, 0.5, 0.4259], ["Ga", 0.0, 0.8333, 0.4259], ["Ga", 1.0, 0.3333, 0.4259], ["N", 0.0, 0.5, 0.4125], ["N", 0.1667, 0.8333, 0.4125], ["N", 0.0, 0.0, 0.4125], ["N", 0.1667, 0.3333, 0.4125], ["N", 0.3333, 0.6667, 0.4125], ["N", 0.3333, 0.1667, 0.4125], ["N", 0.5, 0.5, 0.4125], ["N", 0.6667, 0.8333, 0.4125], ["N", 0.5, 0.0, 0.4125], ["N", 0.6667, 0.3333, 0.4125], ["N", 0.8333, 0.6667, 0.4125], ["N", 0.8333, 0.1667, 0.4125], ["Ga", 0.0, 0.5, 0.3713], ["Ga", 0.1667, 0.8333, 0.3713], ["Ga", 0.0, 0.0, 0.3713], ["Ga", 0.1667, 0.3333, 0.3713], ["Ga", 0.3333, 0.6667, 0.3713], ["Ga", 0.3333, 0.1667, 0.3713], ["Ga", 0.5, 0.5, 0.3713], ["Ga", 0.6667, 0.8333, 0.3713], ["Ga", 0.5, 0.0, 0.3713], ["Ga", 0.6667, 0.3333, 0.3713], ["Ga", 0.8333, 0.6667, 0.3713], ["Ga", 0.8333, 0.1667, 0.3713], ["N", 0.1667, 0.6667, 0.3579], ["N", 0.3333, 1.0, 0.3579], ["N", 0.1667, 0.1667, 0.3579], ["N", 0.3333, 0.5, 0.3579], ["N", 0.5, 0.8333, 0.3579], ["N", 0.5, 0.3333, 0.3579], ["N", 0.6667, 0.6667, 0.3579], ["N", 0.8333, 1.0, 0.3579], ["N", 0.6667, 0.1667, 0.3579], ["N", 0.8333, 0.5, 0.3579], ["N", 0.0, 0.8333, 0.3579], ["N", 1.0, 0.3333, 0.3579], ["H", 0.3333, 1.0, 0.3365], ["H", 0.1667, 0.1667, 0.3365], ["H", 0.3333, 0.5, 0.3365], ["H", 0.5, 0.8333, 0.3365], ["H", 0.6667, 0.6667, 0.3365], ["H", 0.6667, 0.1667, 0.3365], ["H", 0.8333, 0.5, 0.3365], ["H", 0.0, 0.8333, 0.3365], ["H", 1.0, 0.3333, 0.3365], ["Ga", 0.9966, 0.4979, 0.0016], ["Ga", 0.1682, 0.8371, 0.0024], ["Ga", 0.993, 0.9965, 0.9991], ["Ga", 0.1651, 0.3359, 0.9997], ["Ga", 0.326, 0.6652, 0.0018], ["Ga", 0.3347, 0.1648, 0.0004], ["Ga", 0.5014, 0.5034, 0.9985], ["Ga", 0.6582, 0.8294, 0.9959], ["Ga", 0.4985, 0.9979, 0.0014], ["Ga", 0.6681, 0.3354, 0.0018], ["Ga", 0.8391, 0.6675, 0.0018], ["Ga", 0.8336, 0.1651, 0.9987], ["N", 0.1606, 0.6668, 0.0145], ["N", 0.3343, 0.0017, 0.0151], ["N", 0.1648, 0.166, 0.0114], ["N", 0.3355, 0.5008, 0.0129], ["N", 0.498, 0.8297, 0.0138], ["N", 0.4991, 0.3368, 0.0133], ["N", 0.6686, 0.6684, 0.0112], ["N", 0.8249, 0.9935, 0.0122], ["N", 0.6665, 0.1668, 0.0129], ["N", 0.8324, 0.4997, 0.0153], ["N", 0.0011, 0.8362, 0.0148], ["N", 0.9995, 0.3326, 0.0145], ["Ga", 0.1655, 0.6666, 0.0552], ["Ga", 0.3338, 0.0004, 0.0553], ["Ga", 0.166, 0.1663, 0.0536], ["Ga", 0.3338, 0.4997, 0.0543], ["Ga", 0.5008, 0.833, 0.0544], ["Ga", 0.4998, 0.3343, 0.0544], ["Ga", 0.6666, 0.6677, 0.0536], ["Ga", 0.8314, 0.9985, 0.0535], ["Ga", 0.6673, 0.1667, 0.0543], ["Ga", 0.8336, 0.5001, 0.0555], ["Ga", 0.0003, 0.8342, 0.0551], ["Ga", 0.9997, 0.3328, 0.0547], ["N", 0.0, 0.5, 0.068], ["N", 0.1667, 0.8333, 0.068], ["N", 0.0, 0.0, 0.068], ["N", 0.1667, 0.3333, 0.068], ["N", 0.3333, 0.6667, 0.068], ["N", 0.3333, 0.1667, 0.068], ["N", 0.5, 0.5, 0.068], ["N", 0.6667, 0.8333, 0.068], ["N", 0.5, 0.0, 0.068], ["N", 0.6667, 0.3333, 0.068], ["N", 0.8333, 0.6667, 0.068], ["N", 0.8333, 0.1667, 0.068], ["Ga", 0.0, 0.5, 0.1092], ["Ga", 0.1667, 0.8333, 0.1092], ["Ga", 0.0, 0.0, 0.1092], ["Ga", 0.1667, 0.3333, 0.1092], ["Ga", 0.3333, 0.6667, 0.1092], ["Ga", 0.3333, 0.1667, 0.1092], ["Ga", 0.5, 0.5, 0.1092], ["Ga", 0.6667, 0.8333, 0.1092], ["Ga", 0.5, 0.0, 0.1092], ["Ga", 0.6667, 0.3333, 0.1092], ["Ga", 0.8333, 0.6667, 0.1092], ["Ga", 0.8333, 0.1667, 0.1092], ["N", 0.1667, 0.6667, 0.1226], ["N", 0.3333, 1.0, 0.1226], ["N", 0.1667, 0.1667, 0.1226], ["N", 0.3333, 0.5, 0.1226], ["N", 0.5, 0.8333, 0.1226], ["N", 0.5, 0.3333, 0.1226], ["N", 0.6667, 0.6667, 0.1226], ["N", 0.8333, 1.0, 0.1226], ["N", 0.6667, 0.1667, 0.1226], ["N", 0.8333, 0.5, 0.1226], ["N", 0.0, 0.8333, 0.1226], ["N", 1.0, 0.3333, 0.1226], ["Ga", 0.1667, 0.6667, 0.1638], ["Ga", 0.3333, 1.0, 0.1638], ["Ga", 0.1667, 0.1667, 0.1638], ["Ga", 0.3333, 0.5, 0.1638], ["Ga", 0.5, 0.8333, 0.1638], ["Ga", 0.5, 0.3333, 0.1638], ["Ga", 0.6667, 0.6667, 0.1638], ["Ga", 0.8333, 1.0, 0.1638], ["Ga", 0.6667, 0.1667, 0.1638], ["Ga", 0.8333, 0.5, 0.1638], ["Ga", 0.0, 0.8333, 0.1638], ["Ga", 1.0, 0.3333, 0.1638], ["N", 0.0, 0.5, 0.1772], ["N", 0.1667, 0.8333, 0.1772], ["N", 0.0, 0.0, 0.1772], ["N", 0.1667, 0.3333, 0.1772], ["N", 0.3333, 0.6667, 0.1772], ["N", 0.3333, 0.1667, 0.1772], ["N", 0.5, 0.5, 0.1772], ["N", 0.6667, 0.8333, 0.1772], ["N", 0.5, 0.0, 0.1772], ["N", 0.6667, 0.3333, 0.1772], ["N", 0.8333, 0.6667, 0.1772], ["N", 0.8333, 0.1667, 0.1772], ["Ga", 0.0, 0.5, 0.2183], ["Ga", 0.1667, 0.8333, 0.2183], ["Ga", 0.0, 0.0, 0.2183], ["Ga", 0.1667, 0.3333, 0.2183], ["Ga", 0.3333, 0.6667, 0.2183], ["Ga", 0.3333, 0.1667, 0.2183], ["Ga", 0.5, 0.5, 0.2183], ["Ga", 0.6667, 0.8333, 0.2183], ["Ga", 0.5, 0.0, 0.2183], ["Ga", 0.6667, 0.3333, 0.2183], ["Ga", 0.8333, 0.6667, 0.2183], ["Ga", 0.8333, 0.1667, 0.2183], ["N", 0.1667, 0.6667, 0.2318], ["N", 0.3333, 1.0, 0.2318], ["N", 0.1667, 0.1667, 0.2318], ["N", 0.3333, 0.5, 0.2318], ["N", 0.5, 0.8333, 0.2318], ["N", 0.5, 0.3333, 0.2318], ["N", 0.6667, 0.6667, 0.2318], ["N", 0.8333, 1.0, 0.2318], ["N", 0.6667, 0.1667, 0.2318], ["N", 0.8333, 0.5, 0.2318], ["N", 0.0, 0.8333, 0.2318], ["N", 1.0, 0.3333, 0.2318], ["H", 0.3333, 1.0, 0.2532], ["H", 0.1667, 0.1667, 0.2532], ["H", 0.3333, 0.5, 0.2532], ["H", 0.5, 0.8333, 0.2532], ["H", 0.6667, 0.6667, 0.2532], ["H", 0.6667, 0.1667, 0.2532], ["H", 0.8333, 0.5, 0.2532], ["H", 0.0, 0.8333, 0.2532], ["H", 1.0, 0.3333, 0.2532], ["O", 0.0432, 0.605, 0.8832], ["Al", 0.6482, 0.075, 0.7351], ["O", 0.1232, 0.6017, 0.8251], ["O", 0.5738, 0.6902, 0.844], ["O", 0.5234, 0.3108, 0.9135], ["O", 0.341, 0.8622, 0.6726], ["O", 0.9299, 0.3286, 0.8626], ["Al", 0.3488, 0.0246, 0.6752], ["O", 0.0704, 0.8382, 0.7242], ["O", 0.2795, 0.6942, 0.7204], ["Al", 0.3488, 0.211, 0.8959], ["Al", 0.512, 0.2988, 0.8483], ["Al", 0.5129, 0.3358, 0.9487], ["O", 0.2719, 0.8875, 0.7632], ["O", 0.7407, 0.9155, 0.8187], ["O", 0.8407, 0.1131, 0.6267], ["Al", 0.23, 0.7322, 0.6477], ["O", 0.8915, 0.6654, 0.9642], ["O", 0.6941, 0.1348, 0.8307], ["O", 0.3157, 0.5902, 0.8677], ["Al", 0.8764, 0.5251, 0.7509], ["Al", 0.5115, 0.2315, 0.71], ["Al", 0.6309, 0.5164, 0.7387], ["Al", 0.1624, 0.0074, 0.7112], ["O", 0.6456, 0.814, 0.6264], ["O", 0.8354, 0.1679, 0.7255], ["O", 0.8234, 0.3481, 0.917], ["Al", 0.4969, 0.6738, 0.6502], ["O", 0.5066, 0.5536, 0.7892], ["Al", 0.6509, 0.7145, 0.81], ["O", 0.8316, 0.5502, 0.6738], ["O", 0.4125, 0.7329, 0.7725], ["O", 0.521, 0.1813, 0.6727], ["O", 0.1552, 0.8257, 0.6299], ["O", 0.5672, 0.8351, 0.6715], ["O", 0.2858, 0.3601, 0.8302], ["Al", 0.6668, 0.6138, 0.8602], ["Al", 0.787, 0.9772, 0.7837], ["Al", 0.2025, 0.6659, 0.8569], ["O", 0.5079, 0.4937, 0.9569], ["Al", 0.6667, 0.9628, 0.6467], ["Al", 0.0389, 0.8787, 0.648], ["Al", 0.3278, 0.4243, 0.8633], ["O", 0.2895, 0.6619, 0.9641], ["O", 0.3849, 0.1702, 0.9626], ["O", 0.5303, 0.3965, 0.7117], ["Ge", 0.3897, 0.9768, 0.8878], ["Al", 0.4677, 0.513, 0.696], ["O", 0.8589, 0.1712, 0.9616], ["Al", 0.4279, 0.7869, 0.6956], ["Al", 0.8816, 0.2295, 0.7613], ["O", 0.8047, 0.5641, 0.9155], ["Al", 0.5556, 0.6424, 0.9319], ["O", 0.7244, 0.6126, 0.8209], ["O", 0.4634, 0.9604, 0.9642], ["O", 0.1071, 0.6098, 0.6728], ["O", 0.1539, 0.3001, 0.6279], ["O", 0.0818, 0.3755, 0.7063], ["Al", 0.6902, 0.4617, 0.8029], ["Al", 0.4341, 0.8019, 0.9444], ["Al", 0.0034, 0.1458, 0.6401], ["O", 0.5545, 0.8913, 0.8694], ["O", 0.1311, 0.1399, 0.7243], ["O", 0.2754, 0.2805, 0.7728], ["O", 0.5255, 0.5961, 0.7311], ["O", 0.3923, 0.1463, 0.8655], ["Al", 0.1189, 0.1349, 0.7652], ["O", 0.5111, 0.445, 0.8637], ["Al", 0.0995, 0.8367, 0.7634], ["O", 0.5178, 0.3307, 0.8122], ["O", 0.1565, 0.37, 0.9619], ["O", 0.0245, 0.5372, 0.6247], ["Al", 0.7728, 0.6608, 0.6598], ["O", 0.6991, 0.4568, 0.7661], ["Al", 0.8336, 0.4856, 0.9445], ["O", 0.0022, 0.1621, 0.6763], ["O", 0.3809, 0.6056, 0.6823], ["Al", 0.653, 0.2719, 0.899], ["Al", 0.972, 0.4229, 0.8922], ["Al", 0.6602, 0.9773, 0.8417], ["O", 0.6098, 0.6728, 0.8966], ["O", 0.5091, 0.912, 0.7248], ["O", 0.7104, 0.075, 0.7698], ["O", 0.8627, 0.3328, 0.6685], ["O", 0.1765, 0.8796, 0.9635], ["O", 0.6044, 0.6069, 0.6698], ["Al", 0.9968, 0.536, 0.8002], ["Al", 0.8912, 0.2227, 0.6916], ["O", 0.4443, 0.5048, 0.6279], ["Al", 0.3584, 0.8128, 0.7496], ["O", 0.8258, 0.4306, 0.8155], ["O", 0.3112, 0.3441, 0.68], ["O", 0.2853, 0.8466, 0.8641], ["O", 0.1743, 0.9939, 0.6726], ["Al", 0.2399, 0.5199, 0.9391], ["O", 0.0879, 0.4288, 0.9181], ["O", 0.2748, 0.315, 0.8932], ["O", 0.9648, 0.9515, 0.9615], ["O", 0.5615, 0.0924, 0.8998], ["O", 0.9804, 0.5593, 0.7198], ["O", 0.63, 0.2179, 0.7297], ["O", 0.6948, 0.7958, 0.7738], ["O", 0.718, 0.0971, 0.6738], ["O", 0.2972, 0.048, 0.9124], ["O", 0.9583, 0.1335, 0.7748], ["Al", 0.323, 0.3378, 0.6426], ["O", 0.7126, 0.3384, 0.6283], ["O", 0.6769, 0.3334, 0.8637], ["O", 0.0644, 0.9647, 0.773], ["O", 0.9897, 0.6577, 0.7757], ["O", 0.3471, 0.2054, 0.6291], ["O", 0.8604, 0.711, 0.6274], ["O", 0.8015, 0.6235, 0.7287], ["O", 0.5901, 0.7832, 0.9576], ["Al", 0.5178, 0.6722, 0.763], ["Ge", 0.9331, 0.6782, 0.8923], ["Al", 0.3796, 0.3765, 0.8005], ["O", 0.9636, 0.4666, 0.9633], ["Al", 0.1508, 0.2653, 0.699], ["Al", 0.1272, 0.5534, 0.708], ["Al", 0.3405, 0.9919, 0.944], ["O", 0.016, 0.0019, 0.6274], ["O", 0.5689, 0.0392, 0.6294], ["Al", 0.7923, 0.3027, 0.8419], ["Al", 0.4989, 0.717, 0.8745], ["O", 0.398, 0.6377, 0.9226], ["O", 0.3443, 0.6929, 0.6289], ["Ge", 0.6667, 0.2016, 0.6526], ["Ge", 0.0085, 0.833, 0.9485], ["O", 0.6756, 0.3759, 0.9634], ["O", 0.346, 0.0809, 0.7106], ["O", 0.8485, 0.706, 0.8661], ["O", 0.3538, 0.8621, 0.9201], ["Al", 0.9796, 0.3258, 0.9472], ["O", 0.0318, 0.8289, 0.913], ["Al", 0.9384, 0.6924, 0.7053], ["O", 0.9199, 0.8005, 0.6772], ["O", 0.9372, 0.4063, 0.7688], ["Ge", 0.938, 0.5017, 0.6562]]}, "definitions": "The barrier for holes is the channel's valence edge less the insulator's, and that for electrons is the insulator's conduction edge less the channel's. By our own rule, the glass's valence edge passes over one filled level for every 20 anions, which in oxides usually puts it 0.2 to 0.7 eV under the highest, and with nitrogen can put it further. Its conduction edge passes over up to as many empty levels that are spread over fewer than ten atoms.", "run_times": ["r²SCAN and HSE06 on the channel's crystal (4 atoms): 11 s on 16 vCPUs (Intel Xeon).", "melt, quench and vibrations of the glass with PET-MAD, 6 runs (125 atoms): 2,701 to 3,593 s each on 4 vCPUs (AMD EPYC).", "r²SCAN relaxation of the glass in the DFT code, 6 runs (125 atoms): 142 to 636 s each on 16 vCPUs (AMD EPYC, Intel Xeon).", "levels of the glass in the DFT code, once with HSE06 and twice with dielectric-dependent PBE0, 6 runs (125 atoms): 190 to 408 s each on 16 vCPUs (AMD EPYC, Intel Xeon).", "melt and quench of the insulator on the channel with PET-MAD, 10 runs (307 atoms): 1,398 to 2,765 s each on 16 vCPUs (AMD EPYC).", "r²SCAN relaxation of the stack in the DFT code, 10 runs (397 atoms): 320 to 1,260 s each on 16 vCPUs (AMD EPYC, Intel Xeon)."]}